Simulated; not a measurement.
{"formula": "K2MnNb6Cl18", "space_group": "R-3", "property": "effective masses", "method": {"name": "r²SCAN+U without spin–orbit coupling or phonons, as the bare bands' conductivity masses, averaged over each edge's carriers at 300 K", "program": "The DFT code and BoltzTraP2 26.3.1"}, "notes": ["A carrier's mass is the harmonic mean over directions.", "The distance to the next band is the least at one k-point, among the states within 0.1 eV of the edge.", "A density-of-states mass is that of one band with both spins which would hold as many carriers.", "The moments are held in their order, which a real crystal may have lost at 300 K. Another order, even of nearly the same energy, can halve or double a heavy mass.", "These masses can depend strongly on the U, and with the same U two codes differed by a quarter in one of our tests. Real carriers in such a crystal may hop as small polarons, which are left out.", "Coordinates of k are in the reciprocal axes of the conventional cell.", "The remaining notes are on the crystal's structure and ground state.", "In our tests on five chlorides and bromides, the gap in r²SCAN with a U was up to 1.5 eV too narrow.", "r²SCAN+U can choose the wrong magnetic order, or give one to a crystal that really has none."], "caution": "Some of these results are doubtful; see the notes after them.", "values": {"electron_mass_mₑ": 21, "electron_masses_by_direction_mₑ": {"in the ab plane": 23, "along c": 18}, "electron_density_of_states_mass_mₑ": 16, "effective_density_of_conduction_states_at_300_K_per_cm3": 1.5e+21, "conduction_bottom_at": "zone-boundary point k = (0, 0, 1.5)", "distance_to_the_next_conduction_band_of_its_spin_eV": 0.01, "distance_to_the_conduction_bottom_of_the_other_spin_eV": 0.0, "hole_mass_mₑ": 9.3, "hole_masses_by_direction_mₑ": {"in the ab plane": 17, "along c": 4.9}, "hole_density_of_states_mass_mₑ": 5.5, "effective_density_of_valence_states_at_300_K_per_cm3": 3.3e+20, "valence_top_at": "zone-boundary point k = (0, 0, 1.5)", "distance_to_the_next_valence_band_of_its_spin_eV": 0.84, "distance_to_the_valence_top_of_the_other_spin_eV": 0.0}, "structure": {"cell": {"a": 9.226, "c": 25.384}, "sites": [["K", "6c", 0, 0, 0.2775], ["Mn", "3a", 0, 0, 0], ["Nb", "18f", 0.0426, 0.2007, 0.5469], ["Cl", "18f", 0.0293, 0.2436, 0.9413], ["Cl", "18f", 0.0496, 0.2355, 0.389], ["Cl", "18f", 0.0504, 0.2445, 0.1675]], "relaxed_in": "r²SCAN+U (U = 1.7 eV on Mn)", "starting_structure": "a calculated one from the Materials Project"}, "ground_state": {"method": "r²SCAN+U", "program": "dft", "energy_above_hull_meV_per_atom": 0, "magnetic_order": "ferromagnetic", "kind_of_order_is_decided_in_this_method": false}, "notes_on_the_results": {"notes": ["The remaining notes are on the crystal's structure and ground state.", "The magnetic order is undecided, since the lowest states are too close to rank with confidence. The spins lie 9.2 Å or more apart and hardly couple, so they would be paramagnetic at all but the lowest temperatures."], "on_the_method": {"known_error": "We have no test on magnets or on bands as narrow as its electrons' and holes', whose masses depend strongly on the functional and the U, and whose real carriers often hop as small polarons."}}, "run_times": {"this_property": ["r²SCAN+U single point with band energies, 5 runs (27 atoms, 4×4×4 k-mesh, spin-polarised): from 18 s (bands at 18 k-points) to 2.5 min (bands at 320 k-points) on 16 vCPUs (AMD EPYC), summing to 6.2 min.", "BoltzTraP2, band interpolation and Boltzmann transport (27 atoms, 18 bands, 112 irreducible k-points): 8 s on 4 vCPUs (AMD EPYC).", "Together these used 99 vCPU-minutes."]}}